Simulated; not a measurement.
{"formula": "Nb9Ni4Ge", "space_group": "I4/mcm", "property": "surface energy and work function", "of": {"face": "(1 0 1)", "terminations": ["half a plane of Nb, with Ni at 0.22 Å, Nb at 0.38 Å, Nb at 0.57 Å, NbGe at 0.78 Å, Nb at 0.98 Å, Nb at 1.18 Å, Ni at 1.34 Å, 2 Nb at 1.59 Å, 2 Ni at 1.95 Å, 2 Nb at 2.32 Å, Ni at 2.57 Å, Nb at 2.73 Å, Nb at 2.93 Å, NbGe at 3.13 Å, Nb at 3.33 Å, Nb at 3.53 Å, Ni at 3.69 Å, 2 Nb at 3.94 Å and 2 Ni at 4.31 Å beneath it as cut", "half a plane of Nb, with 2 Ni at 0.33 Å, 2 Nb at 0.69 Å, Ni at 0.94 Å, Nb at 1.10 Å, Nb at 1.30 Å, NbGe at 1.51 Å, Nb at 1.71 Å, Nb at 1.91 Å, Ni at 2.07 Å, 2 Nb at 2.32 Å, 2 Ni at 2.68 Å, 2 Nb at 3.05 Å and Ni at 3.30 Å beneath it as cut"]}, "method": {"name": "r²SCAN on a slab", "program": "dft", "known_error": "In our r²SCAN tests, work functions were 0.2 eV too low on average and up to 0.7 (37 faces of 16 crystals), and five elements' mean surface energies within 21% of measurement; compounds' are untested."}, "notes": ["The slab has no spin, so any moment that Ni would take up at the face is left out.", "The surface stress is rough: in our test on one face of a metal, it went from 0.8 to 1.9 N/m with the mesh and the thickness.", "The cut leaves half of one plane on each side, and a face that ends in a whole plane can have very different values.", "The cut breaks 32.5 Nb–Nb (2.52 to 3.44 Å), 20.6 Nb–Ni (2.73 to 2.83 Å), 4.3 Nb–Ge (2.74 Å), 4.3 Ni–Ni (2.52 to 2.55 Å) and 1.1 Ge–Ge (2.52 Å) bonds per nm², for the two new faces together.", "The slab's two sides differ, so its energy and stress are their means, and any pair of numbers is in the order of the terminations.", "The slab is bare and stoichiometric. A learned potential (PET-OMat) chose its cut and starting positions, from which r²SCAN relaxed it, with its middle held. A reconstruction may have been missed, and no other thickness was tried."], "values": {"mean_surface_energy_J_per_m2": 2.52, "work_function_eV": [3.92, 4.13], "mean_tensile_surface_stress_averaged_over_directions_N_per_m": 2.3, "outer_atoms_move_out_from_slab_middle_A": [{"Nb": -0.3}, {"Nb": -0.41}]}, "structure": {"cell": {"a": 13.134, "c": 5.042}, "sites": [["Nb", "4b", 0, 0.5, 0.25], ["Nb", "16k", 0.0698, 0.2934, 0], ["Nb", "16k", 0.085, 0.8353, 0], ["Ni", "8e", 0.25, 0.25, 0.25], ["Ni", "8h", 0.1306, 0.6306, 0], ["Ge", "4a", 0, 0, 0.25]], "relaxed_in": "r²SCAN", "starting_structure": "a calculated one from the Materials Project", "slab": {"atoms": 84, "thickness_A": 14.1, "surface_cell": {"a": 9.62, "b": 9.62, "gamma": 86.1}}}, "ground_state": {"method": "r²SCAN", "program": "dft", "energy_above_hull_meV_per_atom": 20, "magnetic_order": "none"}, "notes_on_the_results": {"notes": ["Another cut of this face gives 2.53 J/m², as the mean of its two sides."]}, "run_times": {"this_property": ["The learned potential PET-OMat, first guess at the structure, which DFT may not use (28 atoms): 14 s on 4 vCPUs (Intel Xeon).", "The learned potential PET-OMat, screening and relaxations of candidate slabs, 3 runs (at most 112 atoms): from 58 s (1 face) to 3.3 min (9 faces) on 16 vCPUs (Intel Xeon), summing to 6.6 min.", "r²SCAN relaxation in a fixed cell, 6 runs (cell with vacuum): from 60 s (56 atoms, 24 k-points, 5 steps) to 5.1 min (84 atoms, 16 k-points, 6 steps) on 16 vCPUs (AMD EPYC), summing to 19 min.", "r²SCAN single point, 10 runs: from 74 s (28 atoms, 504 k-points) to 6.1 min (84 atoms, 36 k-points, cell with vacuum) on 16 vCPUs, summing to 32 min.", "Together these used 15 vCPU-hours.", "These runs were for 6 cuts of its faces together."]}}